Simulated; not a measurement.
{"formula": "C7H10I2N2OSe", "space_group": "P-1", "property": "spin–orbit splittings at the band edges", "method": {"name": "r²SCAN with spin–orbit coupling", "program": "dft", "known_error": "In our tests on 11 semiconductors with no atom heavier than tellurium, r²SCAN's split-off energies were typically 5% under the measured ones (in Carrier and Wei, arXiv:cond-mat/0403409), while its gaps are usually too narrow, and its spin splittings have had only one test against measurement (Sakano et al., arXiv:1205.3005)."}, "notes": ["The bands, and so the gap, were made self-consistent with spin–orbit coupling, with no atom moved.", "The crystal has an inversion, which with time reversal keeps every level twofold, so no band's spins are split.", "Coordinates of k are in the reciprocal axes of the conventional cell.", "The remaining notes are on the crystal's structure and ground state.", "In a crystal of molecules, the gap in r²SCAN+rVV10 was typically 35 to 45% narrower than by G₀W₀ in our tests.", "With spin–orbit coupling a gap in r²SCAN+rVV10 is usually too narrow, so it needn't be nearer the real one than the gap without."], "values": {"r²SCAN_gap_without_the_coupling_eV": 2.31, "r²SCAN_gap_with_the_coupling_eV": 2.16, "valence_top_at": "near k = (−0.42, 0.25, 0.08)", "conduction_bottom_at": "zone-boundary point k = (0.5, 0, 0)", "valence_spin_splitting_meV": 0, "valence_spin_splitting_coefficient_α_eV_Å": 0, "conduction_spin_splitting_meV": 0, "conduction_spin_splitting_coefficient_α_eV_Å": 0}, "structure": {"cell": {"a": 6.562, "b": 7.585, "c": 12.918, "alpha": 76.83, "beta": 88.07, "gamma": 74.73}, "sites": [["C", "2i", 0.0105, 0.4768, 0.2506], ["C", "2i", 0.0032, 0.6907, 0.067], ["C", "2i", 0.045, 0.3082, 0.4324], ["C", "2i", 0.1334, 0.5466, 0.1586], ["C", "2i", 0.1462, 0.7638, 0.9822], ["C", "2i", 0.2017, 0.5021, 0.7499], ["C", "2i", 0.3013, 0.5742, 0.6561], ["H", "2i", 0.0976, 0.1927, 0.9032], ["H", "2i", 0.1035, 0.3709, 0.9678], ["H", "2i", 0.0539, 0.8627, 0.9146], ["H", "2i", 0.2307, 0.7263, 0.5012], ["H", "2i", 0.2262, 0.423, 0.1313], ["H", "2i", 0.2503, 0.6044, 0.1884], ["H", "2i", 0.2515, 0.6495, 0.9523], ["H", "2i", 0.2453, 0.8353, 0.0143], ["H", "2i", 0.3001, 0.4249, 0.8193], ["H", "2i", 0.2857, 0.3802, 0.3437], ["O", "2i", 0.4913, 0.558, 0.644], ["N", "2i", 0.1278, 0.3832, 0.3425], ["N", "2i", 0.1635, 0.6715, 0.5692], ["Se", "2i", 0.2206, 0.1835, 0.5526], ["I", "2i", 0.0932, 0.9153, 0.3154], ["I", "2i", 0.4468, 0.0107, 0.1898]], "relaxed_in": "r²SCAN+rVV10", "starting_structure": "a measured one from the Crystallography Open Database"}, "ground_state": {"method": "r²SCAN+rVV10", "program": "dft", "energy_above_hull_meV_per_atom": 202, "magnetic_order": "none"}, "notes_on_the_results": {"notes": ["Without the coupling, neither edge is a threefold level that lies clear of the other bands, so no split-off energy is given."]}, "run_times": {"this_property": ["r²SCAN single point, 2 runs (46 atoms): 10 s (18 k-points) and 34 s (80 k-points) on 16 vCPUs (Intel Xeon).", "r²SCAN single point with band energies, 3 runs (46 atoms, 18 k-points): from 9 s (bands at 30 k-points) to 52 s (bands at 60 k-points) on 16 vCPUs, summing to 78 s.", "r²SCAN+SOC single point with band energies (46 atoms, 18 k-points, with a search for the band edges over many further k-points): 27 s on 16 vCPUs (AMD EPYC).", "Together these used 40 vCPU-minutes."]}}